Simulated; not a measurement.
{"step": "SiHCl* → SiCl* + H*", "face": "CoSi(100)", "about": "Part of a network of reactions for the thermal atomic layer deposition of CoSi on itself. The slab was cut from the crystal at rev-vdW-DF2's lattice (a = 4.419 Å), and is 7.5 Å thick, with its lowest 50% of atoms held and Co and Si outermost. In rev-vdW-DF2 it had the lowest surface energy, by only 1 to 3%, of 29 endings of 6 low-index faces that aren't polar, each in its smallest cell, at chemical potentials midway between those of the film's equilibria with its two neighbouring solids. In rev-vdW-DF2's tests of this slab with Cl, CO and an adatom, a finer k-mesh than the energies' moved an energy of adsorption by up to 0.008 eV (0.5%), a wider cell (where the site was the same) by 0.005 eV (0.3%), and more held layers by 0.01 eV (0.7%), where the percentages are of those energies' mean size. The clean slab has no moment in rev-vdW-DF2, but r²SCAN+rVV10 has a magnetic state that is 20 meV an atom lower, which isn't used.", "method": "Plane-wave PAW DFT in our DFT code. rev-vdW-DF2 made the structures and vibrations, from starts that learned potentials proposed, and r²SCAN+rVV10, optB88-vdW and RPBE are single points on those structures. optB88-vdW is close kin to rev-vdW-DF2, so their agreement shows little, and RPBE has no dispersion, so it binds large fragments too weakly. A star marks what is adsorbed. Each fragment is alone in its cell on a clean face, where a film that grows is crowded and rough. Energies are electronic, with no zero-point energy unless they say so. The slab is Co48Si48, with its lowest 48 atoms held, in a cell of 1.17 nm² by 25 Å, with a dipole correction. Its k-mesh is 2×2 shifted for structures and 3×3 for energies, which are extrapolated from a Gaussian smearing of 0.2 eV. Each energy had a search for lower electronic states. rev-vdW-DF2's also tested for a magnet, and the other methods have spin only where it found one. Wavenumbers are with the slab held still, so by the reduced mass the stretch of a bond to one of its atoms is too low, by up to about half where that atom is much the lighter. Reactants and products are each at their lowest found, and apart, from runs that aren't among those timed here. Atoms count as bonded within 1.22 times the sum of their covalent radii plus 0.1 Å, and hollows of different stacking aren't told apart.", "search": "The learned potential PET-MAD began 18 scans and 40 guesses with the bonds half made, and refined the lowest, which it also tried at 24 other places. Another learned potential climbed from 32 copies of the lowest tops. DFT tried 4 of the lowest paths, and a lower one may exist. Moves between sites and conformers are taken to be faster than the step. One calculator jumped between all these structures, which is the likely cause of any warning on its trajectory's energy.", "known_errors": ["Against 15 barriers of small molecules on Ru, Rh, Ir and NiAl, derived from measurements (three are those of functionals that match molecular beams, one of them RPBE), the mean absolute error was 0.41 eV (46% of the mean size) in rev-vdW-DF2, 0.50 (55%) in r²SCAN+rVV10, 0.35 (39%) in optB88-vdW and 0.16 (18%) in RPBE. On average rev-vdW-DF2 put the 7 from the gas 0.56 eV (77%) too low, the 5 splittings on the surface 0.29 eV (31%) too low and the 3 recombinations 0.28 eV (22%) too high. In rev-vdW-DF2, 29 differences between them of over 0.2 eV (0.87 on average) were 58% off, and 86% had the right sign. So rev-vdW-DF2 missed our pass mark (0.2 eV and 25%, with differences under 50% off and 85% right in sign). RPBE met it. Trends between faces are barely tested. No measured case had a halogen, a precursor or a large ligand, or was on Mo or a silicide.", "A random 162 steps were searched again on PET-MAD alone, about three times as hard and from another seed. In rev-vdW-DF2 its top was over 0.1 eV lower (about 14% of a typical barrier) in 24, and that much higher in 11. Only 10 of the lower ones were converged saddles that lead to the products, and those were at most 0.5 eV lower.", "As a test of the program alone, VASP made r²SCAN+rVV10 single points on the same structures for 1099 steps of smaller fragments without spin. Its barriers differed from our DFT code's by a mean 0.004 eV (0.6% of their mean size), and by at most 0.03."], "outcome": "The top is a saddle that was converged on DFT's forces, with a negative curvature along its mode. DFT relaxations from its two sides gave the structures before and after it. Those could stop at 0.05 eV/Å, so either may be a shelf and no true minimum.", "top_above_the_reactants_eV": {"rev-vdW-DF2": 0.26, "r²SCAN+rVV10": 0.22, "optB88-vdW": 0.28, "RPBE": 0.15, "range": "0.13 eV, 57% of their mean size (0.06 eV without RPBE)"}, "reaction_energy_eV": {"rev-vdW-DF2": 0.07, "r²SCAN+rVV10": 0.17, "optB88-vdW": 0.08, "RPBE": 0.1, "range": "0.10 eV, 95% of their mean size (0.10 eV without RPBE)", "signs": "agree"}, "rates": {"about": "By transition-state theory, at kT/h over the highest in free energy of the top and the two sides, with no tunnelling, diffusion or count of equivalent paths. Where two fragments meet, a constant is per site, and is to be multiplied by both coverages. The adsorbate's atoms vibrate harmonically on a rigid slab, with imaginary modes and those under 50 cm⁻¹ raised to that, which understates the entropy of what is loosely bound.", "°C": [200, 300, 400], "forward": {"rev-vdW-DF2_zero_point_change_to_the_top_eV": -0.05, "rev-vdW-DF2_prefactor_over_the_top_at_300_°C_per_s": "1.5e+13", "log10_rate_constant_per_s": {"rev-vdW-DF2": [10.9, 11.3, 11.6], "r²SCAN+rVV10": [11.2, 11.6, 11.9], "optB88-vdW": [10.7, 11.2, 11.5], "RPBE": [12.1, 12.3, 12.5], "range": [1.4, 1.1, 1.0], "range_without_RPBE": [0.5, 0.4, 0.4]}}, "backward": {"rev-vdW-DF2_zero_point_change_to_the_top_eV": -0.01, "rev-vdW-DF2_prefactor_over_the_top_at_300_°C_per_s": "1.2e+13", "log10_rate_constant_per_s": {"rev-vdW-DF2": [11.2, 11.5, 11.8], "r²SCAN+rVV10": [12.6, 12.7, 12.8], "optB88-vdW": [11.0, 11.4, 11.7], "RPBE": [12.7, 12.8, 12.8], "range": [1.7, 1.4, 1.1], "range_without_RPBE": [1.6, 1.3, 1.1]}}}, "in_rev-vdW-DF2": {"apart": {"SiHCl*": "Si to 2 Co and 3 Si; Cl to 1 Co", "H*": "H to 1 Co and 1 Si", "SiCl*": "Si to 2 Co and 3 Si; Cl to 1 Co"}, "along_the_path": {"before": {"eV_against_the_top_on_the_structures_mesh": -0.1, "parting_Si1–H2_Å": 1.75, "bonded": "Si to 2 Co and 1 Si; H to 1 Co"}, "top": {"eV_against_the_top_on_the_structures_mesh": 0.0, "parting_Si1–H2_Å": 2.4, "bonded": "Si to 2 Co and 2 Si; H to 1 Co"}, "after": {"eV_against_the_top_on_the_structures_mesh": -0.04, "parting_Si1–H2_Å": 2.87, "bonded": "Si to 2 Co and 2 Si; H to 1 Co and 1 Si"}}, "at_the_top": {"bonds_to_the_slab_Å": {"Si1–Co(s)": [2.18, 2.23], "Si1–Si(s)": [2.3, 2.92], "H2–Co(s)": [1.52]}, "own_bonds_Å": {"Si1–Cl3": 2.05}, "bader_charge_e": 0.12, "bader_charges_e": {"Si1": 1.03, "H2": -0.18, "Cl3": -0.73}, "work_function_eV": {"clean": 4.79, "with_it": 4.85}, "d_band_centre_of_the_bonded_atoms_when_clean_eV": -1.2, "largest_move_of_a_slab_atom_Å": 0.3, "wavenumbers_cm-1": "348i 57 69 198 231 240 386 603 1831", "structure_Å": "Si1 0.00 0.00 1.27; H2 0.88 -2.23 1.45; Cl3 0.19 0.64 3.21; Co(s) 0.03 0.82 -0.81; Si(s) 2.20 -0.10 -0.65; Si(s) -1.79 -0.76 0.04; Co(s) 0.67 -1.68 0.05"}}, "run_times": ["a search for a fragment's poses with the learned potential PET-MAD (99 atoms): 226 s on 16 vCPUs (AMD EPYC).", "a search for a step's saddles with the learned potential PET-MAD (99 atoms): 1,064 s on 16 vCPUs (AMD EPYC).", "rev-vdW-DF2 search for a saddle and its ends in our DFT code, with the learned potential PET-MAD choosing the steps, 2 runs (99 atoms): 344 to 1,109 s each on 16 vCPUs (AMD EPYC).", "rev-vdW-DF2 relaxation of a slab in our DFT code (96 atoms): 26 s on 16 vCPUs (AMD EPYC).", "rev-vdW-DF2 single point on a slab in our DFT code, with a search for lower electronic states, 3 runs (96 to 99 atoms): 18 to 852 s each on 16 vCPUs (AMD EPYC).", "r²SCAN+rVV10 single point on a slab in our DFT code, with a search for lower electronic states, 2 runs (96 to 99 atoms): 173 to 201 s each on 16 vCPUs (AMD EPYC).", "optB88-vdW single point on a slab in our DFT code, with a search for lower electronic states, 2 runs (96 to 99 atoms): 42 to 73 s each on 16 vCPUs (AMD EPYC).", "RPBE single point on a slab in our DFT code, with a search for lower electronic states, 2 runs (96 to 99 atoms): 36 to 55 s each on 16 vCPUs (AMD EPYC).", "searches for saddles and their ends with a learned potential, and not DFT (99 atoms): 22 s on one shared H100.", "rev-vdW-DF2 force constants of an adsorbate by finite differences in our DFT code (99 atoms): 372 s on 16 vCPUs (AMD EPYC)."]}